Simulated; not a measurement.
{"series": "Sc(N(CH3)2)3* + H* → Sc(N(CH3)2)2* + HN(CH3)2*, on the clean faces of conductors", "what_changes": "the face", "about": "These values are gathered from the members' own records, and the series may have further members that aren't given here. A pair of members is compared in the methods that have both. The methods disagree on it if two put it in opposite orders, each by more than any stated margin, and it's otherwise too close to tell if one is within that margin. Signs are counted likewise. A percentage is null where the mean size is within the margin. Agreement between methods doesn't show that they're right.", "quantities": [{"quantity": "the reaction's energy, in eV", "methods_and_checks": ["Plane-wave PAW DFT. rev-vdW-DF2 made the structures and vibrations, from starts that learned potentials proposed, and r²SCAN+rVV10, optB88-vdW and RPBE are single points on those structures. optB88-vdW is close kin to rev-vdW-DF2, so their agreement shows little, and RPBE has no dispersion, so it binds large fragments too weakly. A star marks what is adsorbed. Each fragment is alone in its cell on a clean face, where a film that grows is crowded and rough. Energies are electronic, with no zero-point energy unless they say so. Against 9 binding energies of H, O and small molecules on Ru, Rh and Ir, derived from measurements, the mean absolute error was 0.33 eV (29% of the mean size) in rev-vdW-DF2, 0.49 (43%) in r²SCAN+rVV10, 0.33 (29%) in optB88-vdW and 0.29 (25%) in RPBE. In rev-vdW-DF2, all of them were too strong. RPBE's error is mostly that of NH₃ and two alkanes, which it binds too weakly or not at all. In rev-vdW-DF2, 7 differences between them of over 0.2 eV (0.61 on average) were 25% off, and 100% had the right sign. So rev-vdW-DF2 missed our pass mark (0.2 eV and 25%, with differences under 50% off and 85% right in sign). Trends between faces are barely tested. No measured case had a halogen, a precursor or a large ligand, or was on Mo or a compound. In all 26 whole reactions that were checked against tabulated enthalpies (of metal halides, carbonyls and RuO₄), all four methods put the way from the gaseous precursor to the film too far uphill, by a mean 1.6 to 1.9 eV a molecule (47% to 57% of the mean size). Their spread doesn't show this error, and how it's shared among the steps is unknown."], "members": [{"member": "Al₃Sc(111)", "rev-vdW-DF2": 0.24, "r²SCAN+rVV10": 0.19, "optB88-vdW": 0.39, "RPBE": 0.05}, {"member": "ScSi(010)", "rev-vdW-DF2": 1.15, "r²SCAN+rVV10": 1.17, "optB88-vdW": 1.28, "RPBE": 0.9}], "agreement": {"margin": 0.05, "all methods but RPBE": {"on_each_member's_sign": {"agree": 2, "disagree": 0}, "on_each_pair's_order": {"agree": 1, "disagree": 0}}, "all methods": {"on_each_member's_sign": {"agree": 1, "disagree": 0, "too_close_to_tell": 1}, "on_each_pair's_order": {"agree": 1, "disagree": 0}}, "r²SCAN+rVV10 against rev-vdW-DF2": {"on_each_member's_sign": {"agree": 2, "disagree": 0}, "on_each_pair's_order": {"agree": 1, "disagree": 0}, "mean_difference": -0.015, "mean_absolute_difference_as_percent_of_the_mean_size": 5.0, "mean_absolute_difference_in_changes_between_members_as_percent_of_their_mean_size": 7.7}, "optB88-vdW against rev-vdW-DF2": {"on_each_member's_sign": {"agree": 2, "disagree": 0}, "on_each_pair's_order": {"agree": 1, "disagree": 0}, "mean_difference": 0.14, "mean_absolute_difference_as_percent_of_the_mean_size": 20.1, "mean_absolute_difference_in_changes_between_members_as_percent_of_their_mean_size": 2.2}, "RPBE against rev-vdW-DF2": {"on_each_member's_sign": {"agree": 1, "disagree": 0, "too_close_to_tell": 1}, "on_each_pair's_order": {"agree": 1, "disagree": 0}, "mean_difference": -0.22, "mean_absolute_difference_as_percent_of_the_mean_size": 31.7, "mean_absolute_difference_in_changes_between_members_as_percent_of_their_mean_size": 6.6}}}, {"quantity": "the barrier, as the rise from the reactants to the highest of them, the top and the products, in eV", "methods_and_checks": ["Plane-wave PAW DFT. rev-vdW-DF2 made the structures and vibrations, from starts that learned potentials proposed, and r²SCAN+rVV10, optB88-vdW and RPBE are single points on those structures. optB88-vdW is close kin to rev-vdW-DF2, so their agreement shows little, and RPBE has no dispersion, so it binds large fragments too weakly. A star marks what is adsorbed. Each fragment is alone in its cell on a clean face, where a film that grows is crowded and rough. Energies are electronic, with no zero-point energy unless they say so. Against 15 barriers of small molecules on Ru, Rh, Ir and NiAl, derived from measurements (three are those of functionals that match molecular beams, one of them RPBE), the mean absolute error was 0.41 eV (46% of the mean size) in rev-vdW-DF2, 0.50 (55%) in r²SCAN+rVV10, 0.35 (39%) in optB88-vdW and 0.16 (18%) in RPBE. On average rev-vdW-DF2 put the 7 from the gas 0.56 eV (77%) too low, the 5 splittings on the surface 0.29 eV (31%) too low and the 3 recombinations 0.28 eV (22%) too high. In rev-vdW-DF2, 29 differences between them of over 0.2 eV (0.87 on average) were 58% off, and 86% had the right sign. So rev-vdW-DF2 missed our pass mark (0.2 eV and 25%, with differences under 50% off and 85% right in sign). RPBE met it. Trends between faces are barely tested. No measured case had a halogen, a precursor or a large ligand, or was on Mo or a silicide. In all 26 whole reactions that were checked against tabulated enthalpies (of metal halides, carbonyls and RuO₄), all four methods put the way from the gaseous precursor to the film too far uphill, by a mean 1.6 to 1.9 eV a molecule (47% to 57% of the mean size). Their spread doesn't show this error, and how it's shared among the steps is unknown."], "members": [{"member": "Al₃Sc(111)", "rev-vdW-DF2": 1.01, "r²SCAN+rVV10": 1.06, "optB88-vdW": 1.1, "RPBE": 0.94}, {"member": "ScSi(010)", "rev-vdW-DF2": 1.74, "r²SCAN+rVV10": 1.77, "optB88-vdW": 1.85, "RPBE": 1.61}], "agreement": {"margin": 0.05, "all methods but RPBE": {"on_each_member's_sign": {"agree": 2, "disagree": 0}, "on_each_pair's_order": {"agree": 1, "disagree": 0}}, "all methods": {"on_each_member's_sign": {"agree": 2, "disagree": 0}, "on_each_pair's_order": {"agree": 1, "disagree": 0}}, "r²SCAN+rVV10 against rev-vdW-DF2": {"on_each_member's_sign": {"agree": 2, "disagree": 0}, "on_each_pair's_order": {"agree": 1, "disagree": 0}, "mean_difference": 0.04, "mean_absolute_difference_as_percent_of_the_mean_size": 2.9, "mean_absolute_difference_in_changes_between_members_as_percent_of_their_mean_size": 2.7}, "optB88-vdW against rev-vdW-DF2": {"on_each_member's_sign": {"agree": 2, "disagree": 0}, "on_each_pair's_order": {"agree": 1, "disagree": 0}, "mean_difference": 0.1, "mean_absolute_difference_as_percent_of_the_mean_size": 7.3, "mean_absolute_difference_in_changes_between_members_as_percent_of_their_mean_size": 2.7}, "RPBE against rev-vdW-DF2": {"on_each_member's_sign": {"agree": 2, "disagree": 0}, "on_each_pair's_order": {"agree": 1, "disagree": 0}, "mean_difference": -0.1, "mean_absolute_difference_as_percent_of_the_mean_size": 7.3, "mean_absolute_difference_in_changes_between_members_as_percent_of_their_mean_size": 8.2}}}]}